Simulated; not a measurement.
{"formula": "CsCaRhF6", "space_group": "Imma", "property": "electric field gradients and quadrupole couplings", "method": {"name": "r²SCAN", "program": "dft", "known_error": "In our tests on 74 crystals, 83 quadrupole couplings of various elements lay typically 10% from the measured ones, and within 25% four times in five, though small ones can be far off."}, "notes": ["The gradients are for atoms at rest. Vzz is the tensor's principal value of largest size. A coupling is the size of eQVzz/h, for the isotope's tabulated quadrupole moment Q (Stone, IAEA, INDC(NDS)-0833, 2021). A site's number counts its element's sites in the structure's order.", "The remaining notes are on the crystal's structure and ground state.", "In our tests on compounds of Rh, Ir, Pd, Pt or Au with oxygen or a halogen, the gap in r²SCAN was typically 30 to 50% narrower than HSE06's, which may itself be too wide."], "caution": "Some of these results are doubtful; see the notes after them.", "values": {"sites": {"Cs": {"Vzz_1e21_V_per_m2": 1.28, "asymmetry": 0.9, "isotope": "133Cs", "quadrupole_coupling_size_MHz": 0.106, "highest_NQR_line_MHz": 0.021}, "Ca": {"Vzz_1e21_V_per_m2": 2.3, "asymmetry": 0.92, "Vzz_axis": "at 80° to its shortest bond (to F)", "isotope": "43Ca", "quadrupole_coupling_size_MHz": 2.27, "highest_NQR_line_MHz": 0.442}, "Rh": {"Vzz_1e21_V_per_m2": 7.13, "asymmetry": 0.15}, "F1": {"Vzz_1e21_V_per_m2": 18.1, "asymmetry": 0.53}, "F2": {"Vzz_1e21_V_per_m2": -0.46, "asymmetry": 0.66}, "F3": {"Vzz_1e21_V_per_m2": 14.4, "asymmetry": 0.1}}}, "structure": {"cell": {"a": 7.553, "b": 7.903, "c": 10.881}, "sites": [["Cs", "4e", 0, 0.25, 0.6197], ["Ca", "4a", 0, 0, 0], ["Rh", "4c", 0.25, 0.25, 0.25], ["F", "4e", 0, 0.25, 0.3073], ["F", "4e", 0, 0.25, 0.9083], ["F", "16j", 0.2228, 0.0703, 0.1257]], "relaxed_in": "r²SCAN", "starting_structure": "a calculated one from the Alexandria database"}, "ground_state": {"method": "r²SCAN", "program": "dft", "energy_above_hull_meV_per_atom": 19, "magnetic_order": "none"}, "notes_on_the_results": {"notes": ["Where the asymmetry is near 1, Vzz's sign and axis say little."]}, "run_times": {"this_property": ["r²SCAN single point with electric field gradients (18 atoms, 5×5×5 k-mesh): 45 s on 4 vCPUs (Intel Xeon)."]}}